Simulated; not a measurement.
{"formula": "BaMg2In", "space_group": "P4/nmm", "property": "Bader charges", "method": {"name": "r²SCAN, with Bader's analysis of the density", "program": "our DFT code", "known_error": "In our tests on over 100 crystals, our DFT code's and VASP's mean charges of an element differed by 0.01 e in the median, and by about 0.3 e at most, in perchlorates, where our DFT code's match a calculation with all the electrons."}, "notes": ["Sites are numbered by element in the order of the structure's list, and are given only where an element's atoms differ by 0.05 e or more.", "A Bader charge is not an oxidation state: in a salt it's usually smaller, and in an alloy it also counts how the atoms share the space.", "Our own script averages the atoms' charges, and gives any maximum of the density on a bond between two like atoms of a non-metal or metalloid to those atoms.", "Electrons between the atoms, as in an electride, count as an atom's unless the density has a maximum there."], "structure": {"origin_choice": 2, "cell": {"a": 4.807, "c": 11.394}, "sites": [["Ba", "2c", 0.25, 0.25, 0.2582], ["Mg", "2a", 0.75, 0.25, 0], ["Mg", "2c", 0.25, 0.25, 0.5778], ["In", "2c", 0.25, 0.25, 0.846]], "relaxed_in": "r²SCAN", "starting_structure": "a calculated one from the Alexandria database"}, "values": {"mean_charges_e": {"Ba": 1.11, "Mg": 0.68, "In": -2.47}, "charges_of_unlike_sites_e": {"Mg1": 1.29, "Mg2": 0.07}, "mean_basin_volumes_Å3": {"Ba": 32.1, "Mg": 22.9, "In": 53.8}}, "ground_state": {"method": "r²SCAN", "program": "our DFT code", "energy_above_hull_meV_per_atom": 94, "magnetic_order": "none"}, "notes_on_the_results": {"notes": ["The remaining notes are on the crystal's structure and ground state.", "Another structure of this formula, one from Alexandria in space group Cmcm, lies 36 meV per atom below the crystal."]}, "run_times": {"this_property": ["Our DFT code, r²SCAN single point with Bader charges (8 atoms, 300 k-points): 28 s on 4 vCPUs (Intel Xeon)."]}}